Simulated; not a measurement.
{"formula": "Ni(CO3)(O2)", "space_group": "P1", "property": "refractive index and optical absorption", "method": {"name": "r²SCAN+U+rVV10 by independent particles, moved to HSE06's gap, without excitons, local fields, phonons or spin–orbit coupling", "program": "dft", "known_error": "We have no test on magnets, and in our tests on 54 other crystals with direct gaps over 1.2 eV, it missed the refractive index measured below the gap by 3% on average."}, "notes": ["Those differ slightly, which adds to the error of any difference between the runs, and can by itself fail a check.", "In a magnet one shift for all transitions is crude, and those within an ion's own shell, which colour many such crystals, are missing. Local fields would lower the index and the absorption most for light polarised perpendicular to its layers. In our tests on four layered semiconductors, that index less the one within the layers was 0.2 to 0.6 too high, so a large birefringence may be half the real one, and a small one many times too small or of the wrong sign.", "Local fields, which are strong in an O–O pair, would lower the index most along its bond, and can halve the birefringence.", "The onsets share the error of HSE06's gap. In our tests on 44 magnetic insulators of 3d metals, HSE06 missed the measured gap, mostly an edge of absorption, by 0.7 eV on average, and was usually too wide.", "The remaining notes are on the crystal's structure and ground state.", "In our tests on oxides, the gap in r²SCAN with a U missed measured ones by 0.5 eV on average, and was about as often too wide as too narrow.", "r²SCAN+U+rVV10 can choose the wrong magnetic order, or give one to a crystal that really has none."], "caution": "The crystal's structure or ground state is in some doubt; see the notes after the results.", "values": {"refractive_index_at_long_wavelengths": 1.73, "electronic_permittivity": 3.01, "refractive_index_at_589_nm": 1.78, "refractive_index_at_589_nm_by_polarisation": {"at 38° from a": 1.62, "at 50° from c": 1.76, "at 32° from b": 1.96}, "birefringence_at_long_wavelengths": 0.305, "birefringence_at_589_nm": 0.344, "abbe_number": 17, "onset_of_direct_absorption_at_1_per_μm_eV": 3.41, "onset_above_band_gap_eV": 0.07, "onset_of_direct_absorption_at_10_per_μm_eV": 3.43, "direct_absorption_at_589_nm_per_μm": 0, "efficiency_of_an_ideal_solar_cell_0.5_μm_thick_by_direct_absorption_percent": 1.6}, "structure": {"cell": {"a": 3.1, "b": 4.473, "c": 5.8, "alpha": 80.76, "beta": 82.14, "gamma": 86.7}, "sites": [["Ni", "1a", 0, 0, 0], ["C", "1a", 0.5798, 0.433, 0.096], ["O", "1a", 0.0431, 0.7013, 0.5702], ["O", "1a", 0.1497, 0.9183, 0.6466], ["O", "1a", 0.4975, 0.31, 0.9164], ["O", "1a", 0.492, 0.7194, 0.0993], ["O", "1a", 0.782, 0.2736, 0.2485]], "relaxed_in": "r²SCAN+U+rVV10 (U = 2.4 eV on Ni)", "starting_structure": "a calculated one from the Alexandria database"}, "ground_state": {"method": "r²SCAN+U+rVV10", "program": "dft", "energy_above_hull_meV_per_atom": 144, "magnetic_order": "antiferromagnetic"}, "notes_on_the_results": {"notes": ["Every transition is moved up by 1.49 eV, which makes the least direct gap 3.41 eV, as in HSE06. The band gap in HSE06 is 3.34 eV, and without phonons nothing is absorbed between the two.", "The transition across r²SCAN+U+rVV10's least direct gap is weak: its Kane energy 2|p|²/m is 0.12 eV, as a mean over polarisations. No transition at that point up to 3.0 eV higher has a mean Kane energy of 1 eV. But absorption is strong just above that gap, so the transition across the least direct gap doesn't describe the edge.", "The polarisations' onsets lie close together: their spread, from where one reaches 1 per μm to where all do, is 0.02 eV.", "Up to 10 eV, the mean ε₂, smoothed by 0.1 eV, has peaks of 1.7 at 3.7 eV, 1.4 at 5.4 eV, 1.6 at 6.4 eV and 3.4 at 9.0 eV.", "The mean indices, the absorption, its onsets and the efficiency are from n and k averaged over the three principal polarisations, whose permittivities are the eigenvalues of the complex tensor. The electronic permittivity is the mean of those eigenvalues in the static limit, and so needn't be the mean index squared.", "The remaining notes are on the crystal's structure and ground state.", "The crystal holds O₂ or O₃ units that are hardly reduced. They gain from oxygen's fitted energy without having reacted, so it looks more stable than it is."]}, "run_times": {"this_property": ["HSE06 single point with band energies (14 atoms, 60 k-points, bands at 10 k-points, spin-polarised): 3.5 min on 16 vCPUs (Intel Xeon).", "PBEsol+U single point (14 atoms, 18 k-points, spin-polarised): 13 s on 4 vCPUs (Intel Xeon).", "PBEsol+U single point (14 atoms, 18 k-points, spin-polarised): 18 s on 16 vCPUs (Intel Xeon).", "HSE06 single point with band energies, 2 runs (14 atoms, 60 k-points, bands at 10 k-points, spin-polarised): 5.2 to 18 min each on 16 vCPUs (Intel Xeon).", "PBEsol+U search for the lowest filling of the orbitals (14 atoms, 18 k-points, spin-polarised, light settings): 8 s on 4 vCPUs (Intel Xeon).", "r²SCAN+U+rVV10 single point with independent-particle optics, 2 runs (14 atoms, 273 k-points, spin-polarised): 6.9 min (1 k-point for the optics, 30 empty bands) and 60 min (47 empty bands, k·p interpolation between the k-points) on 4 vCPUs (Intel Xeon).", "Together these used 12 vCPU-hours."]}}